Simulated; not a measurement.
{"formula": "Sr2HfS4", "space_group": "P2_1/m", "property": "Bader charges", "method": {"name": "r²SCAN+rVV10, with Bader's analysis of the density", "program": "our DFT code", "known_error": "In our tests on over 100 crystals, our DFT code's and VASP's mean charges of an element differed by 0.01 e in the median, and by about 0.3 e at most, in perchlorates, where our DFT code's match a calculation with all the electrons."}, "notes": ["A Bader charge is not an oxidation state: in a salt it's usually smaller, and in an alloy it also counts how the atoms share the space.", "Our own script averages the atoms' charges, and gives any maximum of the density on a bond between two like atoms of a non-metal or metalloid to those atoms.", "The values leave out spin–orbit coupling.", "The remaining notes are on the crystal's structure and ground state.", "The gap in r²SCAN+rVV10 is typically 20 to 30% too narrow, by our tests."], "caution": "The crystal's structure or ground state is in some doubt; see the notes after the results.", "values": {"mean_charges_e": {"Sr": 1.57, "Hf": 2.06, "S": -1.3}, "mean_basin_volumes_Å3": {"Sr": 19.4, "Hf": 14.1, "S": 34.0}}, "structure": {"cell": {"a": 6.989, "b": 6.869, "c": 8.274, "beta": 108.07}, "sites": [["Sr", "2e", 0.2079, 0.25, 0.0518], ["Sr", "2e", 0.2556, 0.25, 0.5614], ["Hf", "2e", 0.7543, 0.25, 0.1937], ["S", "2e", 0.5559, 0.25, 0.3778], ["S", "2e", 0.5635, 0.25, 0.9038], ["S", "4f", 0.0064, 0.0065, 0.7436]], "relaxed_in": "r²SCAN+rVV10", "starting_structure": "a calculated one from the Alexandria database"}, "ground_state": {"method": "r²SCAN+rVV10", "program": "our DFT code", "energy_above_hull_meV_per_atom": 142, "magnetic_order": "none"}, "notes_on_the_results": {"notes": ["The remaining notes are on the crystal's structure and ground state.", "Another structure of this formula, one from Alexandria in space group Pbam, lies 112 meV per atom below the crystal."]}, "run_times": {"this_property": ["Our DFT code, r²SCAN+rVV10 single point with Bader charges (14 atoms, 96 k-points): 14 s on 16 vCPUs (AMD EPYC)."]}}